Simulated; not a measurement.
{"step": "CH3OH* → CH2OH* + H*", "face": "Ir(211)", "about": "Part of a network of reactions for the thermal atomic layer deposition of Ir on itself. The slab was cut from the crystal at rev-vdW-DF2's lattice (a = 3.859 Å), and is 8.5 Å thick, with its lowest 50% of atoms held. It has (111) terraces three atoms wide, between (100) steps. In rev-vdW-DF2's tests of this slab with Cl, CO and an adatom, a finer k-mesh than the energies' moved an energy of adsorption by up to 0.008 eV (0.4%), a wider cell (where the site was the same) by 0.009 eV (0.5%), and more held layers by 0.02 eV (1.2%), where the percentages are of those energies' mean size.", "method": "Plane-wave PAW DFT in our DFT code. rev-vdW-DF2 made the structures and vibrations, from starts that learned potentials proposed, and r²SCAN+rVV10, optB88-vdW and RPBE are single points on those structures. optB88-vdW is close kin to rev-vdW-DF2, so their agreement shows little, and RPBE has no dispersion, so it binds large fragments too weakly. A star marks what is adsorbed. Each fragment is alone in its cell on a clean face, where a film that grows is crowded and rough. Energies are electronic, with no zero-point energy unless they say so. The slab is Ir72, with its lowest 36 atoms held, in a cell of 1.09 nm² by 25 Å, with a dipole correction. Its k-mesh is 2×2 shifted for structures and 3×3 shifted for energies, which are extrapolated from a Gaussian smearing of 0.2 eV. Each energy had a search for lower electronic states. rev-vdW-DF2's also tested for a magnet, and the other methods have spin only where it found one. Wavenumbers are with the slab held still, so by the reduced mass the stretch of a bond to one of its atoms is too low, by up to about half where that atom is much the lighter. Reactants and products are each at their lowest found, and apart, from runs that aren't among those timed here. Free molecules and solids were relaxed in rev-vdW-DF2 too, in cells and meshes of their own, and each method has one cutoff for them and the slab. Atoms count as bonded within 1.22 times the sum of their covalent radii plus 0.1 Å, and hollows of different stacking aren't told apart.", "search": "The learned potential PET-MAD began 18 scans and 40 guesses with the bonds half made, and refined the lowest, which it also tried at 24 other places. Another learned potential climbed from 32 copies of the lowest tops. DFT tried 4 of the lowest paths, and a lower one may exist. Moves between sites and conformers are taken to be faster than the step. One calculator jumped between all these structures, which is the likely cause of any warning on its trajectory's energy.", "known_errors": ["Against 15 barriers of small molecules on Ru, Rh, Ir and NiAl, derived from measurements (three are those of functionals that match molecular beams, one of them RPBE), the mean absolute error was 0.41 eV (46% of the mean size) in rev-vdW-DF2, 0.50 (55%) in r²SCAN+rVV10, 0.35 (39%) in optB88-vdW and 0.16 (18%) in RPBE. On average rev-vdW-DF2 put the 7 from the gas 0.56 eV (77%) too low, the 5 splittings on the surface 0.29 eV (31%) too low and the 3 recombinations 0.28 eV (22%) too high. In rev-vdW-DF2, 29 differences between them of over 0.2 eV (0.87 on average) were 58% off, and 86% had the right sign. So rev-vdW-DF2 missed our pass mark (0.2 eV and 25%, with differences under 50% off and 85% right in sign). RPBE met it. Trends between faces are barely tested. No measured case had a halogen, a precursor or a large ligand, or was on Mo or a silicide.", "A random 162 steps were searched again on PET-MAD alone, about three times as hard and from another seed. In rev-vdW-DF2 its top was over 0.1 eV lower (about 14% of a typical barrier) in 24, and that much higher in 11. Only 10 of the lower ones were converged saddles that lead to the products, and those were at most 0.5 eV lower.", "As a test of the program alone, VASP made r²SCAN+rVV10 single points on the same structures for 1099 steps of smaller fragments without spin. Its barriers differed from our DFT code's by a mean 0.004 eV (0.6% of their mean size), and by at most 0.03."], "outcome": "The top is a saddle that was converged on DFT's forces, with a negative curvature along its mode. DFT relaxations from its two sides gave the structures before and after it. Those could stop at 0.05 eV/Å, so either may be a shelf and no true minimum.", "top_above_the_reactants_eV": {"rev-vdW-DF2": 0.46, "r²SCAN+rVV10": 0.39, "optB88-vdW": 0.56, "RPBE": 0.56, "range": "0.17 eV, 35% of their mean size (0.17 eV without RPBE)"}, "top_above_the_free_molecule_eV": {"rev-vdW-DF2": -0.46, "r²SCAN+rVV10": -0.72, "optB88-vdW": -0.37, "RPBE": 0.29, "range": "1.01 eV, 220% of their mean size (0.35 eV without RPBE)", "signs": "differ, but only by RPBE's"}, "reaction_energy_eV": {"rev-vdW-DF2": -0.79, "r²SCAN+rVV10": -0.92, "optB88-vdW": -0.69, "RPBE": -0.65, "range": "0.27 eV, 35% of their mean size (0.23 eV without RPBE)", "signs": "agree"}, "rates": {"about": "By transition-state theory, at kT/h over the highest in free energy of the top and the two sides, with no tunnelling, diffusion or count of equivalent paths. Where two fragments meet, a constant is per site, and is to be multiplied by both coverages. The adsorbate's atoms vibrate harmonically on a rigid slab, with imaginary modes and those under 50 cm⁻¹ raised to that, which understates the entropy of what is loosely bound.", "°C": [200, 300, 400], "forward": {"rev-vdW-DF2_zero_point_change_to_the_top_eV": -0.14, "rev-vdW-DF2_prefactor_over_the_top_at_300_°C_per_s": "1.5e+12", "log10_rate_constant_per_s": {"rev-vdW-DF2": [8.7, 9.3, 9.8], "r²SCAN+rVV10": [9.4, 9.9, 10.3], "optB88-vdW": [7.7, 8.5, 9.1], "RPBE": [7.6, 8.4, 9.0], "range": [1.8, 1.5, 1.3], "range_without_RPBE": [1.7, 1.4, 1.2]}}, "backward": {"rev-vdW-DF2_zero_point_change_to_the_top_eV": 0.0, "rev-vdW-DF2_prefactor_over_the_top_at_300_°C_per_s": "2.2e+13", "log10_rate_constant_per_s": {"rev-vdW-DF2": [0.0, 2.3, 4.0], "r²SCAN+rVV10": [-0.7, 1.8, 3.5], "optB88-vdW": [-0.1, 2.3, 4.0], "RPBE": [0.4, 2.7, 4.3], "range": [1.1, 0.9, 0.8], "range_without_RPBE": [0.7, 0.5, 0.5]}}, "from_the_gas": {"about": "Of an ideal gas that is trapped at every collision, and then either leaves or takes this step, on 15 sites a nm².", "collisions_per_site_and_s_at_10_Pa": [14000.0, 13000.0, 12000.0], "log10_chance_per_collision": {"rev-vdW-DF2": [0.0, -0.1, -0.2], "r²SCAN+rVV10": [0.0, 0.0, 0.0], "optB88-vdW": [-0.1, -0.3, -0.6], "RPBE": [-6.3, -5.8, -5.4], "range": [6.3, 5.8, 5.4], "range_without_RPBE": [0.1, 0.3, 0.6]}}}, "in_rev-vdW-DF2": {"apart": {"CH3OH*": "O to 1 Ir", "CH2OH*": "C to 1 Ir; O to 1 Ir", "H*": "H to 2 Ir"}, "along_the_path": {"before": {"eV_against_the_top_on_the_structures_mesh": -0.47, "parting_C1–H3_Å": 1.09, "bonded": "O to 1 Ir"}, "top": {"eV_against_the_top_on_the_structures_mesh": 0.0, "parting_C1–H3_Å": 1.39, "bonded": "C to 1 Ir; H to 1 Ir; O to 1 Ir"}, "after": {"eV_against_the_top_on_the_structures_mesh": -1.1, "parting_C1–H3_Å": 2.38, "bonded": "C to 1 Ir; H to 2 Ir; O to 1 Ir"}}, "at_the_top": {"bonds_to_the_slab_Å": {"C1–Ir(s)": [2.26], "H3–Ir(s)": [1.66], "O5–Ir(s)": [2.28]}, "own_bonds_Å": {"C1–H2": 1.1, "C1–H3": 1.39, "C1–H4": 1.1, "C1–O5": 1.46, "O5–H6": 0.98}, "bader_charge_e": 0.08, "bader_charges_e": {"C1": 0.3, "H2": 0.07, "H3": 0.04, "H4": 0.1, "O5": -1.01, "H6": 0.58}, "work_function_eV": {"clean": 5.53, "with_it": 4.8}, "d_band_centre_of_the_bonded_atoms_when_clean_eV": -1.9, "largest_move_of_a_slab_atom_Å": 0.07, "wavenumbers_cm-1": "735i 42i 102 161 277 432 487 597 874 886 1091 1223 1262 1399 2004 2944 3001 3528", "structure_Å": "C1 0.00 0.00 2.03; H2 0.09 -0.39 3.05; H3 -0.47 -1.25 1.66; H4 0.94 0.50 1.75; O5 -1.13 0.92 2.01; H6 -0.78 1.82 1.84; Ir(s) -0.06 -1.10 0.06; Ir(s) -2.22 0.66 0.03"}}, "notes": ["No barrier was sought between the gas and its adsorbed state."], "run_times": ["a search for a fragment's poses with the learned potential PET-MAD (78 atoms): 302 s on 16 vCPUs (Intel Xeon).", "a search for a step's saddles with the learned potential PET-MAD (78 atoms): 1,077 s on 16 vCPUs (AMD EPYC).", "rev-vdW-DF2 search for a saddle and its ends in our DFT code, with the learned potential PET-MAD choosing the steps, 2 runs (78 atoms): 812 to 1,767 s each on 16 vCPUs (AMD EPYC).", "rev-vdW-DF2 relaxation of a slab in our DFT code (72 atoms): 37 s on 16 vCPUs (AMD EPYC).", "rev-vdW-DF2 single point on a slab in our DFT code, with a search for lower electronic states, 3 runs (72 to 78 atoms): 23 to 334 s each on 16 vCPUs (AMD EPYC).", "r²SCAN+rVV10 single point on a slab in our DFT code, with a search for lower electronic states, 2 runs (72 to 78 atoms): 120 to 258 s each on 16 vCPUs (AMD EPYC).", "optB88-vdW single point on a slab in our DFT code, with a search for lower electronic states, 2 runs (72 to 78 atoms): 48 to 61 s each on 16 vCPUs (AMD EPYC).", "RPBE single point on a slab in our DFT code, with a search for lower electronic states, 2 runs (72 to 78 atoms): 37 to 46 s each on 16 vCPUs (AMD EPYC).", "searches for saddles and their ends with a learned potential, and not DFT (78 atoms): 23 s on one shared H100.", "rev-vdW-DF2 force constants of an adsorbate by finite differences in our DFT code (78 atoms): 727 s on 16 vCPUs (AMD EPYC)."]}